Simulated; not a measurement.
{"formula": "MgHgCd2S4", "space_group": "I-42m", "property": "relaxed structure and formation energy", "method": {"name": "r²SCAN+rVV10", "program": "dft", "known_error": "On compounds with a large volume per atom in our tests, it missed measured formation enthalpies by 0.06 eV per atom and volumes by 1.7% on average. Its competing phases and elements may have used one too. Put on one zero, their energies agreed within 0.13 meV per atom in nine of ten, but about one magnetic run in fifty ended in another state."}, "notes": ["A learned potential took the relaxation's first steps, and DFT finished it. No distortion of lower symmetry was looked for, except any that an order of spins or orbitals brings, so the crystal may be unstable against one.", "The values with spin–orbit coupling rest on a further run, with no atom moved. All the others leave it out.", "The hull is built from a list of measured and predicted phases of these elements, in the same method. Most of those were relaxed by a learned potential and then loosely by DFT, which in a few left the potential's cell as it was.", "Our list of phases has no other structure of this formula, so none was compared.", "The gap in r²SCAN+rVV10 is typically 20 to 30% too narrow, by our tests."], "structure": {"cell": {"a": 5.8, "c": 11.644}, "sites": [["Mg", "2a", 0, 0, 0], ["Hg", "2b", 0, 0, 0.5], ["Cd", "4d", 0, 0.5, 0.25], ["S", "8i", 0.2409, 0.2409, 0.1227]], "relaxed_in": "r²SCAN+rVV10", "before_relaxation": {"source": "a calculated one from the Alexandria database", "space_group": "I-42m", "cell": {"a": 5.879, "c": 11.778}, "sites": [["Mg", "2a", 0, 0, 0], ["Hg", "2b", 0, 0, 0.5], ["Cd", "4d", 0, 0.5, 0.25], ["S", "8i", 0.2403, 0.2403, 0.1227]]}}, "values": {"formation_energy_eV_per_atom": -0.849, "energy_above_hull_meV_per_atom": 29, "cohesive_energy_eV_per_atom": 3.04, "band_gap_eV": 1.6, "gap_is_direct": true, "least_direct_gap_eV": 1.6, "density_g_per_cm3": 4.9, "volume_Å3_per_atom": 24.48, "magnetic_order": "none", "formation_energy_with_spin_orbit_eV_per_atom": -0.851, "band_gap_with_spin_orbit_eV": 1.59, "least_direct_gap_with_spin_orbit_eV": 1.59, "dimensions_of_bonding": 3, "is_polar": false, "nearest_neighbours_Å": {"Mg–S": 2.44, "Cd–S": 2.53, "Hg–S": 2.56}, "neighbours": {"Mg": "4 S at 2.44 Å [MgS₄ tetrahedron]", "Hg": "4 S at 2.56 Å [HgS₄ tetrahedron]", "Cd": "4 S at 2.53 Å [CdS₄ tetrahedron]", "S": "1 Mg at 2.44 Å, 2 Cd at 2.53 Å and 1 Hg at 2.56 Å"}, "lowest_mixture_of_other_formulas": [{"formula": "CdS", "space_group": "P6_3mc", "share_of_atoms": 0.5, "formation_energy_eV_per_atom": -0.786, "structure_is_from": "the Materials Project"}, {"formula": "HgS", "space_group": "P3_221", "share_of_atoms": 0.25, "formation_energy_eV_per_atom": -0.242, "structure_is_from": "the Materials Project"}, {"formula": "MgS", "space_group": "Fm-3m", "share_of_atoms": 0.25, "formation_energy_eV_per_atom": -1.699, "structure_is_from": "the Materials Project"}], "energy_above_that_mixture_meV_per_atom": 29}, "notes_on_the_results": {"notes": ["Through its 4 S, Mg shares corners with 4 Hg and 8 Cd. Through its 4 S, Hg shares corners with 4 Mg and 8 Cd. Through its 4 S, Cd shares corners with 4 Mg, 4 Hg and 4 Cd (Cd–S–Cd 108°).", "The formation energy is relative to hcp Mg, solid Hg, hcp Cd and orthorhombic S₈.", "No moments survive from a start with parallel spins.", "The band gap is direct, at Γ."]}, "run_times": {"relaxation_and_ground_state": ["The learned potential PET-MAD, first guess at the structure, which DFT may not use (8 atoms): 17 s on 4 vCPUs (AMD EPYC).", "r²SCAN+rVV10 single point, 3 runs (8 atoms): from 10 s (200 k-points) to 18 s (32 k-points) on 4 vCPUs, summing to 39 s.", "r²SCAN+rVV10 relaxation (8 atoms, 75 k-points, 5 steps): 5 s on 16 vCPUs (AMD EPYC).", "r²SCAN+rVV10 single point with band energies (8 atoms, 75 k-points, bands at 49 k-points): 3 s on one H100 GPU.", "r²SCAN+rVV10 single point with band energies (8 atoms, 75 k-points, bands at 3 k-points): 5 s on 4 vCPUs (AMD EPYC 9R45).", "r²SCAN+rVV10+SOC single point with band energies (8 atoms, 32 k-points, bands at 8 k-points): 6 s on 16 vCPUs (AMD EPYC).", "Together these used 7.0 vCPU-minutes and 3 s of an H100."]}}